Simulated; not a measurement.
{"formula": "ZrRh4Zn2Sn", "space_group": "P4/mmm", "property": "plasma frequency and Fermi velocity", "method": {"name": "r²SCAN", "program": "The DFT code and BoltzTraP2 26.3.1", "known_error": "In our tests on 28 metals, its plasma frequencies missed the measured ones by 13% in the median and were mostly too high, most of all in the magnets Fe and FeSn, at 1.7 and 2.6 times the measured."}, "notes": ["BoltzTraP2 interpolated the bands from 396 irreducible k-points. The sums over the Fermi surface are at 300 K, without spin–orbit coupling. The plasma frequency is Drude's, unscreened. All electrons are taken to have one mean free path λ, which isn't calculated. Correlations that make electrons heavier are left out."], "structure": {"cell": {"a": 4.308, "c": 6.513}, "sites": [["Zr", "1a", 0, 0, 0], ["Rh", "4i", 0, 0.5, 0.2553], ["Zn", "1b", 0, 0, 0.5], ["Zn", "1c", 0.5, 0.5, 0], ["Sn", "1d", 0.5, 0.5, 0.5]], "relaxed_in": "r²SCAN", "starting_structure": "a calculated one from the Open Quantum Materials Database"}, "values": {"plasma_frequency_eV": 3.28, "rms_fermi_velocity_1e5_m_per_s": 5.69, "resistivity_times_mean_free_path_1e-16_ohm_m2": 28.0, "lowest_plasma_frequency_eV": 3.11, "highest_plasma_frequency_eV": 3.59, "resistivity_times_mean_free_path_along_best_axis_1e-16_ohm_m2": 19.6, "resistivity_times_mean_free_path_along_worst_axis_1e-16_ohm_m2": 35.7}, "ground_state": {"method": "r²SCAN", "program": "dft", "energy_above_hull_meV_per_atom": 0, "magnetic_order": "none"}, "notes_on_the_results": {"notes": ["The plasma frequency is 3.11 eV in the ab plane and 3.59 along c, with a root mean square of 3.28. On their own k-mesh, these sums have 0.19 states per eV and atom at the Fermi level.", "The resistivity times λ is 35.7 × 10⁻¹⁶ Ω m² in the ab plane and 19.6 along c, with a harmonic mean of 28.0."]}, "run_times": {"this_property": ["r²SCAN single point with band energies, 2 runs (8 atoms, 384 k-points): 15 s (bands at 75 k-points) and 17 s (bands at 168 k-points) on 4 vCPUs (AMD EPYC).", "r²SCAN single point with band energies, 3 runs (8 atoms, 384 k-points): from 11 s (bands at 320 k-points) to 14 s (bands at 396 k-points) on 16 vCPUs (AMD EPYC), summing to 36 s.", "BoltzTraP2, band interpolation and Boltzmann transport, 3 runs (8 atoms, 4 bands): from 7 s (396 irreducible k-points) to 9 s (168 irreducible k-points) on 4 vCPUs (AMD EPYC), summing to 24 s.", "Together these used 13 vCPU-minutes."]}}